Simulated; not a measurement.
{"formula": "MgS", "space_group": "R3m", "property": "point defect", "of": {"defect": "Al on Mg's site", "site": ["Mg", "3a", 0, 0, 0.2217]}, "method": {"name": "HSE06 supercell at one k-point, with the atoms held where r²SCAN left them after a search in PBEsol, and corrected for its size", "program": "VASP 6.6.1, with our DFT code for the band gap and the permittivities, and pydefect 0.10.1 for the correction"}, "notes": ["Only the nearest neighbours are listed, so longer bonds may be left out.", "The remaining notes are on the crystal's structure and ground state.", "The gap in r²SCAN is typically 20 to 30% too narrow, by our tests."], "caution": "Some of these results are doubtful; see the notes after them.", "structure": {"cell": {"a": 4.019, "c": 29.198}, "sites": [["Mg", "3a", 0, 0, 0], ["Mg", "3a", 0, 0, 0.2217], ["Mg", "3a", 0, 0, 0.4442], ["S", "3a", 0, 0, 0.084], ["S", "3a", 0, 0, 0.306], ["S", "3a", 0, 0, 0.5282]], "relaxed_in": "r²SCAN", "starting_structure": "a calculated one from the Alexandria database"}, "values": {"host_band_gap_eV": 4.53, "stable_charges": null, "transition_levels": [{"charges": "+1/-1", "above_valence_band_eV": null, "below_conduction_band_eV": null}]}, "ground_state": {"method": "r²SCAN", "program": "our DFT code", "energy_above_hull_meV_per_atom": 26, "magnetic_order": "none"}, "notes_on_the_results": {"notes": ["Charges from +1 to −1 were calculated, in a supercell of 48 atoms whose images lie 10.6 Å apart. There, at one mean-value k-point, away from Γ, VASP relaxed 14 defect structures with PBEsol, and then, with r²SCAN, the best at each charge that the defect held. A relaxation stops, often at its first step in the second functional, once it is predicted to gain under 4 meV more in the first or 8 meV in the second, and that gain is counted. One that runs out of steps may have up to 50 meV left. The size correction (after Kumagai and Oba) uses a static permittivity of 6.2 to 6.5 by axis. Of three sites it is on the one that is lowest at a charge of +1, by 0.02 and 0.02 eV in PBEsol. Its other charges were started only there, and on another site its levels may differ.", "VASP then ran HSE06 on four of the defect's structures and on the perfect cell, with the atoms held. Those are the states that were stable in r²SCAN or might become so, and the hybrid hasn't tested any other charge. The valence-band top is the perfect cell's highest level, moved by r²SCAN's step from its k-point to the true top, and the gap of 4.5 eV is HSE06's by our DFT code.", "As the Fermi level rises through the gap, the defect's charge seems to go from +1 to −1. (+1/−1) isn't settled: at a charge of 0, the study in r²SCAN, with self-interaction taken out, traps its electron, and the hybrid binds it less than that study does, and by under 0.6 eV if at all, on a structure from that study. Whatever that state's energy, the charges +1 and −1 cross 4.26 eV above the valence-band top and 0.27 eV below the conduction-band bottom, so the donor level is at least that deep. The charge of −1 may not be stable at all, since the state at a charge of 0 may lie lower.", "Counting from the valence-band top, the study from r²SCAN's energies, in the same gap, has (+1/0) at 3.92 eV. That study's energy at a charge of 0 isn't plain r²SCAN's, whose self-interaction tends to spread a carrier. The trapped electron's energy is taken from its orbital, as calculated in the same structure without that carrier. Not all of that study's levels are settled.", "At a charge of +1, it has 4 S at 2.29 Å, where Mg had 4 S at 2.45 Å. At a charge of −1, it has 3 S at 2.37 Å and 2 Mg at 2.87 Å, where Mg had 4 S at 2.45 Å (of which 1 S is now 3.62 Å away), and lies 1.2 Å off the site.", "With self-interaction taken out, the study in r²SCAN traps an electron 0.61 eV from the conduction-band bottom, at a charge of 0. Methods can differ by half an eV or more on such a carrier, even on one structure.", "These further numbers aren't settled. A state at a charge of 0 isn't counted, since a carrier is bound less than in r²SCAN with its self-interaction taken out. If it is counted, then by HSE06's own states, at +1, 0 and −1, the metastable (+1/0) lies 0.09 eV below the conduction-band bottom.", "No starting structure put a second electron into the first one's distortion, so a state with two may lie lower than any here, which would deepen its level or add one.", "HSE06 often makes so wide a gap too narrow, by a few tenths of an eV or, in the widest, by over 2 eV, so levels may lie further from one edge or both than is given, and one just inside the true gap may be missed.", "The remaining notes are on the crystal's structure and ground state.", "The crystal lies 26 meV per atom above another structure of this formula, a measured one (COD 9008672) in space group Fm-3m."], "on_the_method": {"known_error": "Twenty donors' levels were 0.13 eV from measured ones on average, but the eight deeper than 0.1 eV were 0.3 off and the worst 1.2."}}, "run_times": {"this_property": ["Our DFT code, r²SCAN single point (6 atoms, 100 k-points): 4 s on 4 vCPUs (AMD EPYC).", "Our DFT code, HSE06 single point with band energies (6 atoms, 49 k-points, bands at 1 k-point): 17 s on 16 vCPUs (AMD EPYC).", "Our DFT code, r²SCAN single point with band energies (6 atoms, 147 k-points, bands at 4 k-points): 5 s on 4 vCPUs (AMD EPYC).", "Our DFT code, r²SCAN DFPT Γ-point phonons, permittivity and Born charges with their ground state (6 atoms, 100 k-points, further k-points of its own for the field's response): 11 s on 16 vCPUs (AMD EPYC).", "pydefect, finite-size charge corrections, 23 runs: 2 to 3 s each on 4 vCPUs, summing to 51 s.", "Its runs, timed or not, include those on the perfect crystal, and the semilocal search for the defect's structures."]}}